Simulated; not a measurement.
{"formula": "KRhVS3", "space_group": "P2_1/m", "property": "relaxed structure and formation energy", "method": {"name": "r²SCAN", "program": "dft", "known_error": "On compounds other than oxides and halides in our tests, it missed measured formation enthalpies by 0.06 eV per atom and volumes by 1.6% on average. Its competing phases and elements may have used any of our builds. Put on one zero, their energies agreed within 0.13 meV per atom in nine of ten, but about one magnetic run in fifty ended in another state."}, "notes": ["The hull is built from a list of measured and predicted phases of these elements, in the same method. Most of those were relaxed by a learned potential and then loosely by DFT, which in a few left the potential's cell as it was.", "In our tests the cohesive energies of 22 transition metals missed by 0.4 eV per atom on average, and a compound carries its elements' errors in proportion.", "A label such as S1 counts that element's sites, in the structure's order.", "The formation energy is relative to bcc K, fcc Rh, bcc V and orthorhombic S₈.", "Our list of phases has no other structure of this formula, so none was compared.", "Its gap is called direct or indirect in the zone of the magnetic cell, which is twice as large as the crystal's primitive cell and folds its bands.", "r²SCAN can choose the wrong magnetic order, or give one to a crystal that really has none."], "caution": "Some of these results are doubtful; see the notes after them.", "values": {"formation_energy_eV_per_atom": -1.065, "energy_above_hull_meV_per_atom": 47, "cohesive_energy_eV_per_atom": 4.37, "band_gap_eV": 0.36, "gap_is_direct": false, "least_direct_gap_eV": 0.45, "density_g_per_cm3": 3.9, "volume_Å3_per_atom": 20.54, "magnetic_order": "antiferromagnetic", "kind_of_order_is_decided_in_this_method": true, "net_moment_μB_per_formula_unit": 0.0, "dimensions_of_bonding": 3, "is_polar": false, "nearest_neighbours_Å": {"V–S": 2.34, "Rh–S": 2.36, "K–S": 3.15}, "neighbours": {"K": "7 S (2 at 3.15, 2 at 3.17 and 3 at 3.24 Å)", "Rh": "5 S (2 at 2.36, 2 at 2.37 and 1 at 2.60 Å) and 2 V at 2.75 Å [1 more S at 3.37 Å]", "V": "5 S at 2.34 to 2.42 Å and 2 Rh at 2.75 Å", "S1": "1 V at 2.34 Å, 2 Rh at 2.36 Å and 3 K (2 at 3.17 and 1 at 3.24 Å)", "S2": "3 V (1 at 2.36 and 2 at 2.39 Å) and 2 K at 3.24 Å", "S3": "3 Rh (2 at 2.37 and 1 at 2.60 Å), 1 V at 2.42 Å and 2 K at 3.15 Å"}, "shortest_distances_of_other_pairs_Å": {"V–V": 3.23, "Rh–Rh": 3.32, "K–K": 3.58}, "lowest_mixture_of_other_formulas": [{"formula": "K2VS3", "space_group": "P-1", "share_of_atoms": 0.5, "formation_energy_eV_per_atom": -1.39, "structure_is_by_analogy": true}, {"formula": "Rh17S15", "space_group": "Pm-3m", "share_of_atoms": 0.302, "formation_energy_eV_per_atom": -0.553, "structure_is_from": "the Materials Project"}, {"formula": "V3S4", "space_group": "C2/m", "share_of_atoms": 0.19, "formation_energy_eV_per_atom": -1.304, "structure_is_from": "the Materials Project"}, {"formula": "VRh3", "space_group": "P6_3/mmc", "share_of_atoms": 0.008, "formation_energy_eV_per_atom": -0.424, "structure_is_from": "the Materials Project"}], "energy_above_that_mixture_meV_per_atom": 47}, "structure": {"cell": {"a": 7.941, "b": 3.579, "c": 9.396, "beta": 112.67}, "sites": [["K", "2e", 0.001, 0.25, 0.2571], ["Rh", "2e", 0.5611, 0.25, 0.3792], ["V", "2e", 0.5014, 0.25, 0.8576], ["S", "2e", 0.247, 0.25, 0.6238], ["S", "2e", 0.3103, 0.25, -0.0026], ["S", "2e", 0.6498, 0.25, 0.676]], "relaxed_in": "r²SCAN", "before_relaxation": {"source": "a calculated one from the Alexandria database", "space_group": "P2_1/m", "cell": {"a": 7.991, "b": 3.641, "c": 9.229, "beta": 113.83}, "sites": [["K", "2e", 0.0024, 0.25, 0.2625], ["Rh", "2e", 0.5535, 0.25, 0.3781], ["V", "2e", 0.5143, 0.25, 0.8751], ["S", "2e", 0.2625, 0.25, 0.6361], ["S", "2e", 0.3101, 0.25, 0.0023], ["S", "2e", 0.6568, 0.25, 0.6812]]}}, "notes_on_the_results": {"notes": ["DFT reaches this structure both by itself and after a learned potential has taken the relaxation's first steps. No distortion of lower symmetry was looked for, except any that an order of spins or orbitals brings, so the crystal may be unstable against one.", "Through its 5 S, Rh shares edges with 4 Rh and 2 V, and a corner with 1 V. Through its 5 S, V shares edges with 2 Rh and 2 V, and corners with 1 Rh and 2 V (V–S–V 97°). That count leaves out K.", "The VRh₃ in the mixture lies 9 meV per atom below a measured form, which is in space group Pm-3m (COD 1523066).", "Without a U, the gap in r²SCAN of a compound with moments on an open d shell can be several times too narrow."]}, "run_times": {"relaxation_and_ground_state": ["The learned potential PET-OMat, first guess at the structure, which DFT may not use (12 atoms): 7 s on 4 vCPUs (Intel Xeon).", "r²SCAN single point, 4 runs (12 atoms): from 14 s (120 k-points, light settings) to 30 s (48 k-points, spin-polarised) on 4 vCPUs (Intel Xeon), summing to 88 s.", "r²SCAN single point, 13 runs (spin-polarised): from 12 s (24 atoms, 72 k-points) to 36 s (12 atoms, 360 k-points) on 16 vCPUs (Intel Xeon), summing to 3.9 min.", "r²SCAN relaxation, 4 runs (spin-polarised): from 15 s (12 atoms, 144 k-points, 7 steps) to 54 s (24 atoms, 36 k-points, 7 steps) on 16 vCPUs (Intel Xeon), summing to 1.9 min.", "r²SCAN single point with band energies, 3 runs (24 atoms, 72 k-points, spin-polarised): from 40 s (bands at 10 k-points) to 65 s (bands at 95 k-points) on 16 vCPUs (Intel Xeon), summing to 2.8 min.", "Together these used 2.4 vCPU-hours."]}}